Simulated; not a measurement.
{"formula": "ZnSi64", "space_group": "P-43m", "property": "lattice thermal conductivity", "of": {"temperature_K": 600}, "method": {"name": "the phonons' Boltzmann equation with three-phonon, four-phonon and isotope scattering but none by electrons, and wave-like tunnelling between branches, on forces from r²SCAN", "program": "The DFT code, phono3py 4.13 and FourPhonon 1.3, with our own scripts for the force constants", "known_error": "In our test of r²SCAN near 300 K on 44 crystals that are bonded in three dimensions, it lay typically 13% above single crystals' measured values and 50% above polycrystals', and one in ten was off by a factor of 2. None of those was a metal or a magnet, or held hydrogen."}, "notes": ["The conductivity is a mean over directions, for the perfect lattice as it is at 0 K, whether or not that survives to this temperature.", "The force constants were fitted to the forces in 22 randomly displaced supercells, without the long-range forces of Born charges, which need a gap.", "In r²SCAN the crystal has no gap, or one of under 0.1 eV. Heat that electrons carry, which is most of a good metal's, is left out, and so is their scattering of phonons. In our test, InAs, InSb and black phosphorus, whose calculated gaps are under 0.1 eV, came within 13% of their measured conductivities. Cu, TiC and θ-TaN came within 15% of the lattice's part in published calculations that have that scattering, but W was 4 times as high. Al was about 2 to 3.5 times as high as published even without it. TiN, HfN, TaC and NbC, which were checked for their high values, were 4 to 9 times as high as published lattice parts.", "The strongest bonds set the cubic forces' share, which says little of a loosely held atom.", "The carriers' medians are weighted by the heat that each mode carries, and that of the free path needn't be the product of the other two. These medians follow whichever modes still carry the heat, so more scattering can raise them.", "Branches are counted from the lowest at each wavevector.", "The phonons' mesh has 125 wavevectors, and a listed mode's share of the heat is that of all its equivalent wavevectors together. The modes nearest Γ also stand for the longer waves that the mesh misses, so their shares, and those of the lowest frequencies, depend on the mesh.", "Tunnelling between branches is in the conductivity, and is left out of the shares of the heat and of the medians.", "This cell is nearly made up of copies of a smaller one, whose branches it folds together, so tunnelling's share isn't settled. In our test, on structures that a learned potential relaxed and with its forces, practically pure MgO, Si and AlN in cells of 16 to 64 atoms got 11 to 25% less conductivity than in their own cells, and up to 22% of it counted as tunnelling, against under 1%.", "An element's sites are numbered in the order in which the structure lists them.", "The heat capacity and the diffusivity too are the vibrations' alone.", "The supercells' electrons are smeared by 0.2 eV, which weakens any anomaly that comes from the Fermi surface.", "Wavevectors q are in the reciprocal axes of the conventional cell."], "caution": "The crystal's structure or ground state is in some doubt; see the notes after the results.", "structure": {"cell": {"a": 10.915}, "sites": [["Zn", "1a", 0, 0, 0], ["Si", "4e", 0.1297, 0.1297, 0.1297], ["Si", "4e", 0.2545, 0.2545, 0.2545], ["Si", "4e", 0.625, 0.625, 0.625], ["Si", "4e", 0.75, 0.75, 0.75], ["Si", "6f", 0.2529, 0, 0], ["Si", "6g", 0.2501, 0.5, 0.5], ["Si", "12h", 0.2503, 0.5, 0], ["Si", "12i", 0.1255, 0.1255, 0.624], ["Si", "12i", 0.3762, 0.3762, 0.1247]], "relaxed_in": "r²SCAN", "starting_structure": "a calculated one from the Open Quantum Materials Database"}, "values": {"conductivity_W_per_m_K": 15, "isotopically_pure_conductivity_W_per_m_K": 15, "conductivity_in_100_nm_grains_W_per_m_K": 8.7, "frequency_below_which_heat_is_carried_in_100_nm_grains_cm-1": {"50%": 140, "90%": 306}, "percent_of_heat_by_the_lowest_three_branches_in_100_nm_grains": 27, "lattice_thermal_diffusivity_mm2_per_s": 7.8, "isochoric_heat_capacity_MJ_per_m3_K": 1.95, "heat_carriers": {"median_free_path_nm": 100, "median_speed_km_per_s": 4.2, "median_lifetime_ps": 19, "percent_of_heat_capacity_that_carries_half_the_heat": 0.41}, "frequency_below_which_heat_is_carried_cm-1": {"50%": 67, "90%": 217}, "percent_of_heat_by_frequency_cm-1": {"0 to 50": 44, "50 to 100": 16, "100 to 150": 16, "150 to 200": 13, "200 to 250": 4, "250 to 300": 3, "300 to 350": 2, "over 350": 3}, "percent_of_heat_by_branch": {"1": 25, "2": 16, "3": 17, "4": 0, "5": 0, "6": 1, "7 to 195": 40}, "modes_that_carry_the_most_heat": [{"branch": 3, "at": "q = (1/5, 0, 0)", "equivalent_wavevectors": 6, "frequency_cm-1": 49, "speed_km_per_s": 7.9, "lifetime_ps": 88, "percent_of_heat": 12.3}, {"branch": 1, "at": "q = (1/5, 1/5, 0)", "equivalent_wavevectors": 12, "frequency_cm-1": 37, "speed_km_per_s": 4.2, "lifetime_ps": 140, "percent_of_heat": 9.5}, {"branch": 2, "at": "q = (1/5, 0, 0)", "equivalent_wavevectors": 6, "frequency_cm-1": 33, "speed_km_per_s": 5.2, "lifetime_ps": 100, "percent_of_heat": 6.2}, {"branch": 1, "at": "q = (1/5, 0, 0)", "equivalent_wavevectors": 6, "frequency_cm-1": 33, "speed_km_per_s": 5.2, "lifetime_ps": 100, "percent_of_heat": 6.2}, {"branch": 2, "at": "q = (1/5, 1/5, 0)", "equivalent_wavevectors": 12, "frequency_cm-1": 46, "speed_km_per_s": 5.2, "lifetime_ps": 48, "percent_of_heat": 5.0}, {"branch": 3, "at": "q = (1/5, 1/5, 0)", "equivalent_wavevectors": 12, "frequency_cm-1": 72, "speed_km_per_s": 7.6, "lifetime_ps": 19, "percent_of_heat": 4.3}, {"branch": 1, "at": "q = (2/5, 1/5, 0)", "equivalent_wavevectors": 24, "frequency_cm-1": 62, "speed_km_per_s": 4.3, "lifetime_ps": 29, "percent_of_heat": 3.3}, {"branch": 15, "at": "q = (2/5, 1/5, 1/5)", "equivalent_wavevectors": 24, "frequency_cm-1": 129, "speed_km_per_s": 6.5, "lifetime_ps": 9.7, "percent_of_heat": 2.3}], "heat_capacity_weighted_anharmonic_linewidth_percent_of_frequency": 0.97, "cubic_forces_at_classical_thermal_displacements_percent_of_harmonic": 21, "four_phonon_percent_of_heat_carrying_phonons_scattering": 12, "tunnelling_percent_of_conductivity": null}, "ground_state": {"method": "r²SCAN", "program": "dft", "energy_above_hull_meV_per_atom": 39, "magnetic_order": "none"}, "notes_on_the_results": {"notes": ["The conductivity would be 12% higher without four-phonon scattering, and unchanged in the relaxation-time approximation.", "Our own correction for the longest sound waves, which phono3py's mesh samples poorly, gives 15% of the conductivity.", "The grains' walls are taken to scatter every phonon. The conductivity in grains includes 2.6 W/(m K) of tunnelling, which was calculated again with the walls' scattering added to the modes' widths.", "Tunnelling isn't calculated again for the mean values without four-phonon scattering and with one isotope of each element, but is held at 2.6 W/(m K).", "By the fitted force constants, the lowest optical mode at Γ is 92 cm⁻¹, with 57% of its kinetic energy on Zn and 43% on Si (12% on Si1); and the lowest mode of the waves that double the cell, at X, is 73 cm⁻¹, moving the atoms mostly across the wavevector, with 76% of its kinetic energy on Si (13% on Si9 and 12% on Si8) and 24% on Zn. A mode can be low because its atoms are heavy, so these shares needn't show which atom is held most loosely.", "A separate calculation of its harmonic spectrum, by frozen waves, found no imaginary mode at its own wavevectors.", "The remaining notes are on the crystal's structure and ground state.", "In r²SCAN, a gap as narrow as this crystal's is often half the real one, or less."]}, "run_times": {"this_property": ["Drawing of randomly displaced supercells: 5 s on 4 vCPUs (AMD EPYC).", "r²SCAN single point, 26 runs: from 43 s (195 atoms, 6 k-points) to 5.2 min (325 atoms, 12 k-points) on 16 vCPUs, summing to 49 min.", "phono3py and FourPhonon, phonon Boltzmann transport with three-phonon scattering and randomly sampled four-phonon processes, after a fit of force constants to given forces (65 atoms, 125 three-phonon q-points): 7.2 min on 16 vCPUs (AMD EPYC).", "Together these used 15 vCPU-hours."]}}